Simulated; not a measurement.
{"formula": "Y3BiO7", "space_group": "P-1", "property": "surface energy and band edges", "of": {"face": "(0 0 1)", "termination": "half a plane of Bi, with O at 0.27 Å beneath it as cut"}, "method": {"name": "r²SCAN on a slab, with HSE06 for the band edges that are marked so", "program": "dft", "known_error": "In our tests on ten faces, ionisation energies were on average 0.4 eV off in HSE06 and 0.8 in r²SCAN, and up to 1.1 and 1.7 too low (MgO), and seven faces' affinities 0.3 and 0.4 eV off on average, and up to 0.9 and 1.2; the surface energy is untested."}, "notes": ["The band edges are the crystal's own, and leave out the face's states in the gap.", "The cut leaves half of one plane on each side, and a face that ends in a whole plane can have very different values.", "The cut breaks 14.4 Y–O (2.29 to 2.41 Å) and 7.2 Bi–O (2.05 to 2.13 Å) bonds per nm², for the two new faces together.", "The slab is bare and stoichiometric. A learned potential (PET-OMat) chose its cut and starting positions, from which r²SCAN relaxed it, with its middle held. A reconstruction may have been missed.", "The remaining notes are on the crystal's structure and ground state.", "The gap in r²SCAN is typically 20 to 30% too narrow, by our tests."], "caution": "Some of these results are doubtful; see the notes after them.", "structure": {"cell": {"a": 6.497, "b": 6.488, "c": 7.643, "alpha": 73.1, "beta": 89.69, "gamma": 81.3}, "sites": [["Y", "2i", 0.2651, 0.4768, 0.3869], ["Y", "2i", 0.271, 0.4629, 0.8827], ["Y", "2i", 0.462, 0.9944, 0.2516], ["Bi", "1a", 0, 0, 0], ["Bi", "1b", 0, 0, 0.5], ["O", "2i", 0.0672, 0.6517, 0.6206], ["O", "2i", 0.0741, 0.6708, 0.0366], ["O", "2i", 0.1209, 0.9013, 0.2754], ["O", "2i", 0.2964, 0.0712, 0.5145], ["O", "2i", 0.2996, 0.0759, 0.9517], ["O", "2i", 0.4436, 0.3515, 0.1671], ["O", "2i", 0.4545, 0.3624, 0.6555]], "relaxed_in": "r²SCAN", "starting_structure": "a guess, made by putting other elements into another crystal's structure, and relaxing or resizing it with learned potentials", "slab": {"atoms": 132, "thickness_A": 21.9, "surface_cell": {"a": 8.46, "b": 9.85, "gamma": 89.9}}}, "values": {"surface_energy_J_per_m2": 1.28, "ionisation_energy_eV": 5.7, "electron_affinity_eV": 3.61, "ionisation_energy_hse06_eV": 6.39, "electron_affinity_hse06_eV": 3.34, "gap_at_face_eV": 1.73, "filled_surface_states_above_valence_top_eV": 0.36, "tensile_surface_stress_averaged_over_directions_N_per_m": -0.8, "outer_atoms_move_out_from_slab_middle_A": {"Bi": 0.12}}, "ground_state": {"method": "r²SCAN", "program": "dft", "energy_above_hull_meV_per_atom": 0, "magnetic_order": "none"}, "notes_on_the_results": {"notes": ["Relaxing forms new O–O bonds of 1.47 Å.", "It moves O atoms by up to 1.7 Å, so the values are of a face that has rearranged, and may no longer end as it was cut.", "The values leave out spin–orbit coupling, which takes the crystal's gap from 2.09 to 2.13 eV, and can move both band edges.", "The remaining notes are on the crystal's structure and ground state.", "Learned potentials relaxed some other structures of this formula and put them higher, and DFT didn't calculate them, so one may still be lower."]}, "run_times": {"this_property": ["The learned potential PET-OMat, first guess at the structure, which DFT may not use (22 atoms): 9 s on 4 vCPUs (Intel Xeon).", "The learned potential PET-OMat, screening and relaxations of candidate slabs, 4 runs: from 3.1 min (at most 128 atoms, 1 face) to 9.1 min (at most 128 atoms, 15 faces) on 16 vCPUs (AMD EPYC), summing to 22 min.", "r²SCAN relaxation in a fixed cell, 6 runs (cell with vacuum): from 17 s (44 atoms, 9 k-points, 5 steps) to 2.4 min (132 atoms, 6 k-points, 6 steps) on 16 vCPUs, summing to 7.7 min.", "r²SCAN single point, 24 runs: from 6 s (22 atoms, 64 k-points) to 5.5 min (66 atoms, 72 k-points, cell with vacuum) on 16 vCPUs, summing to 29 min.", "r²SCAN single point with band energies, 3 runs (cell with vacuum): from 66 s (66 atoms, 20 k-points, bands at 20 k-points) to 4.5 min (132 atoms, 9 k-points, bands at 17 k-points) on 16 vCPUs, summing to 8.1 min.", "r²SCAN single point with band energies, 2 runs (22 atoms, bands at 1 k-point): 11 s (24 k-points) and 12 s (36 k-points) on 4 vCPUs (AMD EPYC).", "HSE06 single point with band energies (22 atoms, 36 k-points, bands at 1 k-point): 32 s on 16 vCPUs (AMD EPYC).", "HSE06 single point, 3 runs (cell with vacuum): from 68 s (88 atoms, 2 k-points) to 3.2 min (88 atoms, 4 k-points) on 16 vCPUs, summing to 5.5 min.", "Together these used 19 vCPU-hours.", "These runs were for 5 cuts of its faces together."]}}